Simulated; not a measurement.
{"formula": "SrCa7Mn7TiO24", "space_group": "R3m", "property": "magnetic ground state among collinear orders", "method": {"name": "r²SCAN+U (U = 1.7 eV on Mn and 1.4 eV on Ti)", "program": "dft", "known_error": "On oxides and halides with a U in our tests, it told rightly whether a magnet has a net moment or is an antiferromagnet in 158 of 184, missed measured ordered moments by 0.3 μB on average, and gave an order to 10 of 11 that really have none. Its competing phases and elements may have used any of our builds. Put on one zero, their energies agreed within 0.13 meV per atom in nine of ten, but about one magnetic run in fifty ended in another state."}, "notes": ["The moments are spins alone, and a site's is that within a sphere whose radius is about 0.4 of its atom's shortest bond.", "A label such as Mn1 counts that element's sites, in the structure's order.", "In our tests on oxides, the gap in r²SCAN with a U missed measured ones by 0.5 eV on average, and was about as often too wide as too narrow."], "caution": "Some of these results are doubtful; see the notes after them.", "structure": {"cell": {"a": 10.612, "c": 13}, "sites": [["Sr", "3a", 0, 0, -0.0009], ["Ca", "3a", 0, 0, 0.4959], ["Ca", "9b", 0.1653, 0.8347, 0.3307], ["Ca", "9b", 0.1678, 0.8322, 0.8321], ["Mn", "3a", 0, 0, 0.2489], ["Mn", "9b", 0.1662, 0.8338, 0.581], ["Mn", "9b", 0.1672, 0.8328, 0.0817], ["Ti", "3a", 0, 0, 0.7467], ["O", "9b", 0.0843, 0.9157, 0.1669], ["O", "9b", 0.0845, 0.9155, 0.6628], ["O", "9b", 0.2479, 0.7521, 0.4981], ["O", "9b", 0.2504, 0.7496, 0.9986], ["O", "18c", 0.0004, 0.2532, 0.9983], ["O", "18c", 0.0844, 0.4174, 0.1646]], "relaxed_in": "r²SCAN+U (U = 1.7 eV on Mn and 1.4 eV on Ti)", "starting_structure": "a calculated one from the Materials Project"}, "values": {"magnetic_order": "ferrimagnetic", "kind_of_order_is_decided_in_this_method": true, "net_moment_μB_per_formula_unit": 3.0, "magnetisation_T": 0.083, "site_moments_μB": {"Mn1": 2.47, "Mn2": 2.45, "Mn3": -2.47}, "list_of_orders": [{"order": "the ground state's order (spins opposed in all of the Mn2–Mn3 pairs at 3.75 Å, all of the Mn1–Mn3 pairs at 3.75 Å, all at 3.77 Å and none of the Mn1–Mn2 pairs at 5.31 Å)", "energy_meV_per_magnetic_atom": -60}, {"order": "spins opposed in 2/3 of the Mn2–Mn3 pairs at 3.75 Å, all of the Mn1–Mn3 pairs at 3.75 Å, all at 3.77 Å and 1/3 of the Mn1–Mn2 pairs at 5.31 Å", "energy_meV_per_magnetic_atom": -53}, {"order": "spins opposed in 2/3 of the Mn2–Mn3 pairs at 3.75 Å, 2/3 of the Mn1–Mn3 pairs at 3.75 Å, 2/3 at 3.77 Å and 2/3 of the Mn1–Mn2 pairs at 5.31 Å", "energy_meV_per_magnetic_atom": -50}, {"order": "parallel spins", "energy_meV_per_magnetic_atom": 0}]}, "ground_state": {"method": "r²SCAN+U", "program": "dft", "energy_above_hull_meV_per_atom": 59}, "notes_on_the_results": {"notes": ["By their coarse meshes of k-points, the list's energies can be several meV off.", "Spins are opposed in all of the Mn2–Mn3 pairs at 3.74 Å and in all of the Mn1–Mn3 pairs at 3.74 Å. The pairs that O bridges at over 140° are Mn–O–Mn at 3.74 Å (180°) and 3.77 Å (179°), all opposed.", "This is the lowest state found from 30 collinear starts. The list's distances and energies, per Mn, are from rougher runs with fewer k-points, on the structure relaxed from parallel spins. With the two compared states relaxed and with the full k-points, this state lies 76 meV per Mn below parallel spins. The list leaves out further states, from −49 up. In the list, the state at 0 is a metal."]}}